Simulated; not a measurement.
{"formula": "SrRhN", "space_group": "P4_2/mmc", "property": "Bader charges", "method": {"name": "r²SCAN, with Bader's analysis of the density", "program": "our DFT code", "known_error": "In our tests on over 100 crystals, our DFT code's and VASP's mean charges of an element differed by 0.01 e in the median, and by about 0.3 e at most, in perchlorates, where our DFT code's match a calculation with all the electrons."}, "notes": ["A Bader charge is not an oxidation state: in a salt it's usually smaller, and in an alloy it also counts how the atoms share the space.", "Our own script averages the atoms' charges, and gives any maximum of the density on a bond between two like atoms of a non-metal or metalloid to those atoms.", "Electrons between the atoms, as in an electride, count as an atom's unless the density has a maximum there."], "structure": {"cell": {"a": 3.765, "c": 7.783}, "sites": [["Sr", "2e", 0, 0, 0.25], ["Rh", "2b", 0.5, 0.5, 0], ["N", "2c", 0, 0.5, 0]], "relaxed_in": "r²SCAN", "starting_structure": "a calculated one from the Open Quantum Materials Database"}, "values": {"mean_charges_e": {"Sr": 1.45, "Rh": -0.15, "N": -1.3}, "mean_basin_volumes_Å3": {"Sr": 17.6, "Rh": 24.5, "N": 13.1}}, "ground_state": {"method": "r²SCAN", "program": "our DFT code", "energy_above_hull_meV_per_atom": 0, "magnetic_order": "none"}, "run_times": {"this_property": ["Our DFT code, r²SCAN single point with Bader charges (6 atoms, 784 k-points): 12 s on 4 vCPUs (AMD EPYC)."]}}